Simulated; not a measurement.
{"formula": "Cr4SiSe8", "space_group": "F-43m", "property": "lattice thermal conductivity", "of": {"temperature_K": 300}, "method": {"name": "the phonons' Boltzmann equation with three-phonon, four-phonon and isotope scattering but none by spins, and wave-like tunnelling between branches, on forces from r²SCAN", "program": "The DFT code, phono3py 4.13 and FourPhonon 1.3, with our own scripts for the force constants", "known_error": "In our test of r²SCAN near 300 K on 44 crystals that are bonded in three dimensions, it lay typically 13% above single crystals' measured values and 50% above polycrystals', and one in ten was off by a factor of 2. None of those was a metal or a magnet, or held hydrogen."}, "notes": ["The crystal is taken as perfectly ordered, and any mixing of its elements on one kind of site, as in a solid solution, would usually lower the conductivity, and greatly if their masses differ widely.", "The conductivity is a mean over directions, for the perfect lattice as it is at 0 K, whether or not that survives to this temperature.", "The strongest bonds set the cubic forces' share, which says little of a loosely held atom.", "The carriers' medians are weighted by the heat that each mode carries, and that of the free path needn't be the product of the other two. These medians follow whichever modes still carry the heat, so more scattering can raise them.", "Branches are counted from the lowest at each wavevector.", "The phonons' mesh has 729 wavevectors, and a listed mode's share of the heat is that of all its equivalent wavevectors together. The modes nearest Γ also stand for the longer waves that the mesh misses, so their shares, and those of the lowest frequencies, depend on the mesh.", "Tunnelling between branches is in the conductivity, and is left out of the shares of the heat and of the medians.", "An element's sites are numbered in the order in which the structure lists them.", "The heat capacity and the diffusivity too are the vibrations' alone.", "Wavevectors q are in the reciprocal axes of the conventional cell.", "The remaining notes are on the crystal's structure and ground state.", "r²SCAN can choose the wrong magnetic order, or give one to a crystal that really has none."], "caution": "Some of these results are doubtful; see the notes after them.", "structure": {"cell": {"a": 10.414}, "sites": [["Cr", "16e", 0.3825, 0.3825, 0.3825], ["Si", "4a", 0, 0, 0], ["Se", "16e", 0.1294, 0.1294, 0.1294], ["Se", "16e", 0.6183, 0.6183, 0.6183]], "relaxed_in": "r²SCAN", "starting_structure": "a calculated one, made by putting other elements into a structure from the Materials Project or the Crystallography Open Database and relaxing it with the learned potential PET-OMat"}, "values": {"conductivity_W_per_m_K": 7.7, "isotopically_pure_conductivity_W_per_m_K": 7.8, "conductivity_in_100_nm_grains_W_per_m_K": 3.3, "frequency_below_which_heat_is_carried_in_100_nm_grains_cm-1": {"50%": 50, "90%": 115}, "percent_of_heat_by_the_lowest_three_branches_in_100_nm_grains": 84, "lattice_thermal_diffusivity_mm2_per_s": 4.3, "isochoric_heat_capacity_MJ_per_m3_K": 1.77, "heat_carriers": {"median_free_path_nm": 140, "median_speed_km_per_s": 2.3, "median_lifetime_ps": 55, "percent_of_heat_capacity_that_carries_half_the_heat": 0.75}, "frequency_below_which_heat_is_carried_cm-1": {"50%": 39, "90%": 74}, "percent_of_heat_by_frequency_cm-1": {"0 to 20": 16, "20 to 40": 35, "40 to 60": 31, "60 to 80": 11, "80 to 100": 2, "100 to 120": 2, "over 120": 4}, "percent_of_heat_by_branch": {"1": 27, "2": 37, "3": 29, "4": 1, "5": 1, "6": 1, "7 to 39": 5}, "modes_that_carry_the_most_heat": [{"branch": 3, "at": "q = (1/9, 1/9, 1/9)", "equivalent_wavevectors": 8, "frequency_cm-1": 27, "speed_km_per_s": 4.3, "lifetime_ps": 130, "percent_of_heat": 9.4}, {"branch": 3, "at": "q = (1/3, 1/9, 1/9)", "equivalent_wavevectors": 24, "frequency_cm-1": 49, "speed_km_per_s": 3.7, "lifetime_ps": 40, "percent_of_heat": 4.5}, {"branch": 1, "at": "q = (2/9, 0, 0)", "equivalent_wavevectors": 6, "frequency_cm-1": 18, "speed_km_per_s": 2.4, "lifetime_ps": 270, "percent_of_heat": 4.3}, {"branch": 2, "at": "q = (2/9, 0, 0)", "equivalent_wavevectors": 6, "frequency_cm-1": 18, "speed_km_per_s": 2.4, "lifetime_ps": 270, "percent_of_heat": 4.3}, {"branch": 1, "at": "q = (1/3, 1/9, 1/9)", "equivalent_wavevectors": 24, "frequency_cm-1": 28, "speed_km_per_s": 2.2, "lifetime_ps": 94, "percent_of_heat": 3.9}, {"branch": 2, "at": "q = (2/9, 2/9, 0)", "equivalent_wavevectors": 12, "frequency_cm-1": 25, "speed_km_per_s": 2.5, "lifetime_ps": 140, "percent_of_heat": 3.8}, {"branch": 2, "at": "q = (1/9, 1/9, 1/9)", "equivalent_wavevectors": 8, "frequency_cm-1": 14, "speed_km_per_s": 2.3, "lifetime_ps": 180, "percent_of_heat": 3.6}, {"branch": 1, "at": "q = (1/9, 1/9, 1/9)", "equivalent_wavevectors": 8, "frequency_cm-1": 14, "speed_km_per_s": 2.3, "lifetime_ps": 180, "percent_of_heat": 3.6}], "heat_capacity_weighted_anharmonic_linewidth_percent_of_frequency": 0.84, "cubic_forces_at_classical_thermal_displacements_percent_of_harmonic": 17, "four_phonon_percent_of_heat_carrying_phonons_scattering": 4, "tunnelling_percent_of_conductivity": 1}, "ground_state": {"method": "r²SCAN", "program": "dft", "energy_above_hull_meV_per_atom": 40, "magnetic_order": "antiferromagnetic"}, "notes_on_the_results": {"notes": ["The force constants were fitted to the forces in 30 randomly displaced supercells, without the long-range forces of Born charges, which couldn't be calculated.", "The forces are those of the antiferromagnetic state that was calculated, at 0 K. Its spins then have less symmetry than the crystal, so the fit averages the force constants over their domains, and misses the harmonic forces by 2.0%. Heat that the spins carry is left out, and so is their scattering of phonons. That scattering would lower the lattice's part, above all where the spins are disordered. In our test at 300 K, MnF₂, MnO and MnTe, and NiO and Fe₂O₃ with a U, came out at 0.7 to 1.4 times their measured conductivities, but Cr₂O₃ at 3.4 times.", "The conductivity would be 4% higher without four-phonon scattering, and 1% lower in the relaxation-time approximation.", "Our own correction for the longest sound waves, which phono3py's mesh samples poorly, gives 14% of the conductivity.", "The grains' walls are taken to scatter every phonon. The conductivity in grains includes 0.10 W/(m K) of tunnelling, which was calculated again with the walls' scattering added to the modes' widths.", "By the fitted force constants, the lowest optical mode at Γ is 94 cm⁻¹, with 68% of its kinetic energy on Se (54% on Se2 and 14% on Se1) and 32% on Cr; and the lowest mode of the waves that double the cell, at L, is 50 cm⁻¹, moving the atoms mostly across the wavevector, with 72% of its kinetic energy on Se (46% on Se2 and 26% on Se1) and 28% on Cr. A mode can be low because its atoms are heavy, so these shares needn't show which atom is held most loosely.", "A separate calculation of its harmonic spectrum, by frozen waves, found no imaginary mode at its own wavevectors.", "The remaining notes are on the crystal's structure and ground state.", "Without a U, the gap in r²SCAN of a compound with moments on an open d shell can be several times too narrow."]}, "run_times": {"this_property": ["Drawing of randomly displaced supercells: 1 s on 4 vCPUs (AMD EPYC).", "r²SCAN single point, 34 runs (spin-polarised): from 36 s (78 atoms, 4 k-points) to 3.9 min (130 atoms, 12 k-points) on 16 vCPUs (AMD EPYC), summing to 57 min.", "PBEsol+U single point, 7 runs (26 atoms, spin-polarised): from 25 s to 80 s (both of those: 3×3×3 k-mesh) on 4 vCPUs (AMD EPYC), summing to 7.3 min.", "PBEsol+U single point (26 atoms, 128 k-points, spin-polarised): 30 s on 16 vCPUs (AMD EPYC).", "PBEsol+U search for the lowest filling of the orbitals (26 atoms, 4 k-points, spin-polarised, light settings): 14 s on 4 vCPUs (AMD EPYC).", "PBEsol+U relaxation (26 atoms, 36 k-points, spin-polarised, 5 steps): 31 s on 16 vCPUs (AMD EPYC).", "PBEsol+U single point with band energies, 2 runs (26 atoms, 72 k-points, spin-polarised): 20 s (bands at 3 k-points) and 60 s (bands at 45 k-points) on 16 vCPUs (AMD EPYC).", "phono3py and FourPhonon, phonon Boltzmann transport with three-phonon scattering and randomly sampled four-phonon processes, after a fit of force constants to given forces (13 atoms, 729 three-phonon q-points): 74 s on 16 vCPUs (AMD EPYC).", "Together these used 17 vCPU-hours."]}}